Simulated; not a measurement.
{"formula": "Ba2ScSbO6", "space_group": "Fm-3m", "property": "refractive index and optical absorption", "method": {"name": "r²SCAN by independent particles, moved to HSE06's gap, without excitons, local fields, phonons or spin–orbit coupling", "program": "dft", "known_error": "In our tests on 54 crystals with direct gaps over 1.2 eV, it missed the refractive index measured below the gap by 3% on average, while Abbe numbers were about a quarter too high, and absorption near the edge was often only half the measured."}, "notes": ["If p, d or f levels of Sb form a band edge, spin–orbit coupling mixes them, which can brighten a weak or forbidden transition, though not one that parity forbids.", "The remaining notes are on the crystal's structure and ground state.", "The gap in r²SCAN is typically 20 to 30% too narrow, by our tests."], "structure": {"cell": {"a": 8.221}, "sites": [["Ba", "8c", 0.25, 0.25, 0.25], ["Sc", "4a", 0, 0, 0], ["Sb", "4b", 0.5, 0.5, 0.5], ["O", "24e", 0.257, 0, 0]], "relaxed_in": "r²SCAN", "starting_structure": "a guess, made by putting other elements into a known structure and scaling its cell"}, "values": {"refractive_index_at_long_wavelengths": 1.97, "electronic_permittivity": 3.87, "refractive_index_at_589_nm": 2.0, "abbe_number": 44, "onset_of_direct_absorption_at_1_per_μm_eV": 6.15, "onset_above_band_gap_eV": 0.81, "onset_of_direct_absorption_at_10_per_μm_eV": 6.39, "direct_absorption_at_589_nm_per_μm": 0, "efficiency_of_an_ideal_solar_cell_0.5_μm_thick_by_direct_absorption_percent": 0.0}, "ground_state": {"method": "r²SCAN", "program": "dft", "energy_above_hull_meV_per_atom": 0, "magnetic_order": "none"}, "notes_on_the_results": {"notes": ["Every transition is moved up by 1.16 eV, which makes the least direct gap 5.40 eV, as in HSE06. The band gap in HSE06 is 5.35 eV, and without phonons nothing is absorbed between the two.", "The transition across r²SCAN's least direct gap, at X, is forbidden or nearly so: its Kane energy 2|p|²/m is under 0.01 eV. The first transition at that point whose mean Kane energy is 1 eV or more lies 1.12 eV higher.", "Direct absorption that is under 1 per μm, but can still matter in a thick piece, begins at the least direct gap of 5.40 eV.", "Up to 12 eV, the mean ε₂, smoothed by 0.1 eV, has peaks of 5.4 at 6.9 eV and 7.7 at 10.0 eV.", "The onsets share the error of HSE06's gap. In our tests on crystals other than halides to which it gave 4 to 6 eV, HSE06 missed 14 measured band gaps by 0.4 eV on average, nearly always too narrow, and 28 edges of absorption by as much, either way.", "The remaining notes are on the crystal's structure and ground state.", "The crystal's relaxation began in space group P2_1/c with 20 atoms in the primitive cell, and ended within 0.03 Å of the higher symmetry of space group Fm-3m."]}, "run_times": {"this_property": ["HSE06 single point (10 atoms, 4×4×4 k-mesh): 9 s on 16 vCPUs (AMD EPYC).", "r²SCAN single point with independent-particle optics (10 atoms, 5×5×5 k-mesh, 87 bands, k·p interpolation between the k-points): 28 s on 4 vCPUs (AMD EPYC).", "r²SCAN single point with independent-particle optics (10 atoms, 5×5×5 k-mesh, 1 k-point for the optics, 33 empty bands): 6 s on 4 vCPUs (AMD EPYC).", "Together these used 4.7 vCPU-minutes."]}}